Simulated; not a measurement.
{"formula": "RbNH2SO3", "space_group": "Pbca", "property": "phonon spectrum", "method": {"name": "harmonic phonons by finite displacements in r²SCAN", "program": "The DFT code for the forces and phonopy 4.13 for the interpolation, with our own scripts for the force constants and sums", "known_error": "In our tests of r²SCAN on insulators without moments, the highest optical frequency at Γ, without any longitudinal shift, was typically 1.3% from the measured one (91 crystals) and the entropy at 298 K 1.2% (62), with nine in ten within about 6 and 4%, but one soft polar mode was 30% too low."}, "notes": ["The force constants are from frozen waves at 8 distinct wavevectors, on a superlattice that is at least 14 Å across.", "The LO–TO splitting is from Born charges and ε∞ found by perturbation theory with r²SCAN.", "The optical frequencies at Γ are without the shift of the longitudinal modes.", "The sums over the modes are given whether or not the crystal survives to each temperature, and leave out anharmonicity and thermal expansion.", "An instability between the calculated wavevectors could be missed, as could a weak one to a uniform strain.", "The Debye temperature is that of a Debye spectrum with the same mean frequency, and can lie far from the usual one, which rests on the sound waves.", "The dispersion's lines are in the reciprocal axes of the conventional cell, and run from Γ up to the wave that doubles the primitive cell. A point with * is interpolated, which is least sure for the lowest branches, and can make a real mode imaginary. At ζ = 0 the longitudinal modes have their shift for that direction. Only the lowest and the highest modes are listed, and … stands for the rest.", "Wavevectors q are in the reciprocal axes of the conventional cell.", "The remaining notes are on the crystal's structure and ground state.", "The gap in r²SCAN is typically 20 to 30% too narrow, by our tests."], "structure": {"cell": {"a": 7.396, "b": 7.793, "c": 14.524}, "sites": [["Rb", "8c", 0.1294, 0.1433, 0.0831], ["N", "8c", -0.0003, 0.5083, 0.826], ["H", "8c", 0.0821, 0.5336, 0.226], ["H", "8c", 0.0835, 0.6034, 0.8024], ["S", "8c", 0.1243, 0.1552, 0.3624], ["O", "8c", 0.0067, 0.7117, 0.6145], ["O", "8c", 0.225, 0.0912, 0.4416], ["O", "8c", 0.2461, 0.207, 0.2869]], "relaxed_in": "r²SCAN", "starting_structure": "a measured one from the Crystallography Open Database"}, "values": {"has_imaginary_modes": false, "highest_frequency_cm-1": 3448, "optical_frequencies_at_gamma_cm-1": [34, 47, 48, 49, 52, 53, 56, 57, 61, 62, 62, 64, 66, 67, 68, 69, 70, 75, 75, 76, 76, 76, 78, 79, 81, 81, 84, 85, 89, 90, 91, 91, 92, 95, 96, 99, 100, 102, 103, 103, 104, 106, 107, 107, 111, 120, 120, 121, 122, 124, 127, 129, 129, 131, 132, 134, 136, 138, 144, 155, 157, 167, 168, 169, 169, 186, 186, 186, 187, 358, 359, 367, 370, 371, 371, 372, 372, 404, 405, 408, 409, 419, 420, 424, 425, 525, 525, 534, 534, 534, 535, 542, 542, 562, 563, 564, 564, 565, 567, 567, 570, 573, 574, 576, 577, 578, 578, 580, 580, 599, 600, 610, 612, 612, 613, 618, 620, 781, 784, 795, 798, 800, 800, 804, 805, 968, 968, 982, 983, 996, 996, 1005, 1006, 1024, 1025, 1043, 1043, 1044, 1045, 1055, 1056, 1153, 1155, 1156, 1158, 1161, 1162, 1168, 1171, 1173, 1175, 1176, 1176, 1178, 1193, 1202, 1229, 1249, 1262, 1263, 1270, 1272, 1279, 1283, 1287, 1582, 1582, 1584, 1585, 1589, 1590, 1592, 1592, 3323, 3325, 3325, 3326, 3334, 3334, 3347, 3348, 3425, 3425, 3426, 3427, 3436, 3436, 3442, 3444], "highest_longitudinal_frequency_at_gamma_cm-1": 3448, "frequencies_at_zone_boundary_cm-1": {"q = (0, 0, 1/2)": [21, 21, 26, 26, 40, 40, 53, 53, 55, 55, 60, 60, 61, 61, 65, 65, 67, 67, 70, 70, 72, 72, 76, 76, 78, 78, 79, 79, 81, 81, 86, 86, 92, 92, 95, 95, 97, 97, 98, 98, 103, 103, 104, 104, 109, 109, 114, 114, 121, 121, 124, 124, 126, 126, 128, 128, 135, 135, 135, 135, 142, 142, 159, 159, 168, 168, 168, 168, 186, 186, 187, 187, 358, 358, 370, 370, 371, 371, 372, 372, 404, 404, 408, 408, 420, 420, 425, 425, 525, 525, 534, 534, 534, 534, 542, 542, 563, 563, 565, 565, 567, 567, 570, 570, 573, 573, 576, 576, 579, 579, 579, 579, 600, 600, 611, 611, 613, 613, 619, 619, 782, 782, 797, 797, 800, 800, 804, 804, 968, 968, 982, 982, 996, 996, 1006, 1006, 1024, 1024, 1043, 1043, 1044, 1044, 1055, 1055, 1155, 1155, 1156, 1156, 1161, 1161, 1170, 1170, 1175, 1175, 1176, 1176, 1197, 1197, 1231, 1231, 1254, 1254, 1271, 1271, 1275, 1275, 1285, 1285, 1582, 1582, 1585, 1585, 1590, 1590, 1592, 1592, 3325, 3325, 3326, 3326, 3334, 3334, 3348, 3348, 3425, 3425, 3426, 3426, 3436, 3436, 3444, 3444], "q = (0, 1/2, 0)": [37, 37, 40, 40, 48, 48, 54, 54, 56, 56, 59, 59, 63, 63, 64, 64, 66, 66, 70, 70, 74, 74, 74, 74, 80, 80, 82, 82, 84, 84, 86, 86, 86, 86, 91, 91, 93, 93, 100, 100, 103, 103, 106, 106, 107, 107, 114, 114, 118, 118, 125, 125, 126, 126, 129, 129, 134, 134, 137, 137, 146, 146, 149, 149, 173, 173, 174, 174, 176, 176, 179, 179, 362, 362, 364, 364, 373, 373, 374, 374, 412, 412, 413, 413, 416, 416, 417, 417, 529, 529, 529, 529, 538, 538, 539, 539, 563, 563, 564, 564, 564, 564, 567, 567, 575, 575, 578, 578, 581, 581, 583, 583, 606, 606, 608, 608, 616, 616, 619, 619, 795, 795, 798, 798, 804, 804, 808, 808, 976, 976, 978, 978, 1001, 1001, 1002, 1002, 1036, 1036, 1041, 1041, 1049, 1049, 1051, 1051, 1157, 1157, 1160, 1160, 1164, 1164, 1171, 1171, 1174, 1174, 1184, 1184, 1188, 1188, 1193, 1193, 1259, 1259, 1268, 1268, 1274, 1274, 1287, 1287, 1584, 1584, 1584, 1584, 1590, 1590, 1591, 1591, 3331, 3331, 3334, 3334, 3335, 3335, 3337, 3337, 3432, 3432, 3434, 3434, 3434, 3434, 3435, 3435], "q = (1/2, 0, 0)": [42, 42, 46, 46, 51, 51, 52, 52, 53, 53, 61, 61, 62, 62, 63, 63, 68, 68, 70, 70, 76, 76, 76, 76, 78, 78, 80, 80, 85, 85, 88, 88, 89, 89, 90, 90, 96, 96, 97, 97, 104, 104, 104, 104, 112, 112, 112, 112, 119, 119, 120, 120, 127, 127, 129, 129, 131, 131, 131, 131, 154, 154, 155, 155, 166, 166, 167, 167, 187, 187, 187, 187, 364, 364, 365, 365, 371, 371, 372, 372, 407, 407, 407, 407, 422, 422, 423, 423, 530, 530, 530, 530, 537, 537, 537, 537, 562, 562, 565, 565, 566, 566, 567, 567, 576, 576, 576, 576, 578, 578, 580, 580, 606, 606, 608, 608, 618, 618, 619, 619, 790, 790, 791, 791, 803, 803, 808, 808, 982, 982, 982, 982, 994, 994, 995, 995, 1033, 1033, 1034, 1034, 1052, 1052, 1056, 1056, 1159, 1159, 1163, 1163, 1166, 1166, 1166, 1166, 1172, 1172, 1179, 1179, 1186, 1186, 1201, 1201, 1263, 1263, 1264, 1264, 1291, 1291, 1291, 1291, 1583, 1583, 1584, 1584, 1591, 1591, 1591, 1591, 3323, 3323, 3323, 3323, 3342, 3342, 3343, 3343, 3426, 3426, 3426, 3426, 3442, 3442, 3444, 3444], "q = (0, 1/2, 1/2)": [43, 43, 43, 43, 48, 48, 48, 48, 56, 56, 56, 56, 65, 65, 65, 65, 69, 69, 69, 69, 76, 76, 76, 76, 79, 79, 79, 79, 84, 84, 84, 84, 87, 87, 87, 87, 99, 99, 99, 99, 103, 103, 103, 103, 113, 113, 113, 113, 121, 121, 121, 121, 128, 128, 128, 128, 135, 135, 135, 135, 147, 147, 147, 147, 174, 174, 174, 174, 178, 178, 178, 178, 363, 363, 363, 363, 374, 374, 374, 374, 413, 413, 413, 413, 417, 417, 417, 417, 529, 529, 529, 529, 538, 538, 538, 538, 564, 564, 564, 564, 565, 565, 565, 565, 576, 576, 576, 576, 582, 582, 582, 582, 607, 607, 607, 607, 617, 617, 617, 617, 797, 797, 797, 797, 805, 805, 805, 805, 977, 977, 977, 977, 1001, 1001, 1001, 1001, 1038, 1038, 1038, 1038, 1050, 1050, 1050, 1050, 1159, 1159, 1159, 1159, 1167, 1167, 1167, 1167, 1185, 1185, 1185, 1185, 1187, 1187, 1187, 1187, 1262, 1262, 1262, 1262, 1282, 1282, 1282, 1282, 1584, 1584, 1584, 1584, 1591, 1591, 1591, 1591, 3332, 3332, 3332, 3332, 3336, 3336, 3336, 3336, 3433, 3433, 3433, 3433, 3435, 3435, 3435, 3435], "q = (1/2, 0, 1/2)": [46, 46, 46, 46, 50, 50, 50, 50, 56, 56, 56, 56, 64, 64, 64, 64, 68, 68, 68, 68, 76, 76, 76, 76, 79, 79, 79, 79, 85, 85, 85, 85, 94, 94, 94, 94, 95, 95, 95, 95, 102, 102, 102, 102, 111, 111, 111, 111, 122, 122, 122, 122, 128, 128, 128, 128, 130, 130, 130, 130, 155, 155, 155, 155, 166, 166, 166, 166, 187, 187, 187, 187, 365, 365, 365, 365, 371, 371, 371, 371, 407, 407, 407, 407, 422, 422, 422, 422, 530, 530, 530, 530, 537, 537, 537, 537, 564, 564, 564, 564, 567, 567, 567, 567, 576, 576, 576, 576, 579, 579, 579, 579, 607, 607, 607, 607, 618, 618, 618, 618, 790, 790, 790, 790, 805, 805, 805, 805, 982, 982, 982, 982, 994, 994, 994, 994, 1034, 1034, 1034, 1034, 1053, 1053, 1053, 1053, 1161, 1161, 1161, 1161, 1165, 1165, 1165, 1165, 1174, 1174, 1174, 1174, 1196, 1196, 1196, 1196, 1264, 1264, 1264, 1264, 1291, 1291, 1291, 1291, 1584, 1584, 1584, 1584, 1591, 1591, 1591, 1591, 3323, 3323, 3323, 3323, 3343, 3343, 3343, 3343, 3426, 3426, 3426, 3426, 3443, 3443, 3443, 3443], "q = (1/2, 1/2, 0)": [49, 49, 49, 49, 54, 54, 54, 54, 58, 58, 58, 58, 64, 64, 64, 64, 67, 67, 67, 67, 75, 75, 75, 75, 79, 79, 79, 79, 86, 86, 86, 86, 92, 92, 92, 92, 97, 97, 97, 97, 106, 106, 106, 106, 108, 108, 108, 108, 121, 121, 121, 121, 124, 124, 124, 124, 140, 140, 140, 140, 143, 143, 143, 143, 176, 176, 176, 176, 177, 177, 177, 177, 368, 368, 368, 368, 368, 368, 368, 368, 414, 414, 414, 414, 415, 415, 415, 415, 533, 533, 533, 533, 533, 533, 533, 533, 564, 564, 564, 564, 565, 565, 565, 565, 577, 577, 577, 577, 579, 579, 579, 579, 611, 611, 611, 611, 614, 614, 614, 614, 797, 797, 797, 797, 803, 803, 803, 803, 988, 988, 988, 988, 989, 989, 989, 989, 1043, 1043, 1043, 1043, 1045, 1045, 1045, 1045, 1163, 1163, 1163, 1163, 1169, 1169, 1169, 1169, 1180, 1180, 1180, 1180, 1188, 1188, 1188, 1188, 1269, 1269, 1269, 1269, 1279, 1279, 1279, 1279, 1587, 1587, 1587, 1587, 1588, 1588, 1588, 1588, 3333, 3333, 3333, 3333, 3334, 3334, 3334, 3334, 3433, 3433, 3433, 3433, 3434, 3434, 3434, 3434], "q = (1/2, 1/2, 1/2)": [51, 51, 51, 51, 53, 53, 53, 53, 58, 58, 58, 58, 63, 63, 63, 63, 65, 65, 65, 65, 75, 75, 75, 75, 82, 82, 82, 82, 84, 84, 84, 84, 94, 94, 94, 94, 95, 95, 95, 95, 105, 105, 105, 105, 109, 109, 109, 109, 122, 122, 122, 122, 123, 123, 123, 123, 141, 141, 141, 141, 143, 143, 143, 143, 176, 176, 176, 176, 176, 176, 176, 176, 368, 368, 368, 368, 369, 369, 369, 369, 414, 414, 414, 414, 414, 414, 414, 414, 533, 533, 533, 533, 533, 533, 533, 533, 564, 564, 564, 564, 565, 565, 565, 565, 577, 577, 577, 577, 579, 579, 579, 579, 611, 611, 611, 611, 614, 614, 614, 614, 797, 797, 797, 797, 803, 803, 803, 803, 988, 988, 988, 988, 988, 988, 988, 988, 1044, 1044, 1044, 1044, 1044, 1044, 1044, 1044, 1164, 1164, 1164, 1164, 1168, 1168, 1168, 1168, 1182, 1182, 1182, 1182, 1186, 1186, 1186, 1186, 1269, 1269, 1269, 1269, 1279, 1279, 1279, 1279, 1588, 1588, 1588, 1588, 1588, 1588, 1588, 1588, 3333, 3333, 3333, 3333, 3334, 3334, 3334, 3334, 3434, 3434, 3434, 3434, 3434, 3434, 3434, 3434]}, "dispersion_cm-1": {"(ζ, 0, 0)": {"ζ = 0": [0, 0, 0, 34, 47, 48, 49, 52, 53, 56, 57, 61, 62, 62, 65, 66, 67, "…", 3427, 3436, 3442, 3444, 3448], "ζ = 1/4*": [24, 25, 39, 40, 44, 46, 54, 55, 56, 56, 59, 61, 61, 63, 63, 65, "…", 3426, 3439, 3442, 3443, 3447], "ζ = 1/2": [42, 42, 46, 46, 51, 51, 52, 52, 53, 53, 61, 61, 62, 62, 63, 63, 68, 68, 70, 70, 75, 75, 76, 76, 78, 78, 80, 80, 85, 85, "…", 3343, 3343, 3426, 3426, 3426, 3426, 3441, 3441, 3444, 3444]}, "(0, ζ, 0)": {"ζ = 0": [0, 0, 0, 34, 47, 48, 49, 52, 53, 56, 57, 61, 62, 64, 64, 66, 67, "…", 3432, 3436, 3436, 3442, 3444], "ζ = 1/4*": [21, 22, 36, 42, 46, 49, 51, 52, 54, 56, 57, 58, 60, 60, 63, "…", 3432, 3435, 3436, 3440, 3441], "ζ = 1/2": [37, 37, 40, 40, 48, 48, 54, 54, 56, 56, 59, 59, 63, 63, 64, 64, 66, 66, 70, 70, 74, 74, 74, 74, 80, 80, 82, 82, 84, 84, "…", 3337, 3337, 3432, 3432, 3434, 3434, 3434, 3434, 3435, 3435]}, "(0, 0, ζ)": {"ζ = 0": [0, 0, 0, 34, 47, 48, 49, 52, 53, 56, 57, 61, 62, 62, 64, 66, 67, "…", 3427, 3436, 3436, 3444, 3445], "ζ = 1/4*": [11, 14, 21, 30, 38, 50, 54, 54, 55, 56, 57, 57, 62, 62, 64, 65, "…", 3427, 3436, 3436, 3444, 3445], "ζ = 1/2": [21, 21, 26, 26, 40, 40, 53, 53, 55, 55, 60, 60, 61, 61, 65, 65, 67, 67, 70, 70, 72, 72, 76, 76, 78, 78, 79, 79, 81, 81, "…", 3348, 3348, 3425, 3425, 3426, 3426, 3436, 3436, 3444, 3444]}}, "density_of_states": {"bin_width_cm-1": 200, "percent_of_modes": [38, 4, 17, 6, 6, 13, 5, 4, 0, 0, 0, 0, 0, 0, 0, 0, 4, 4]}, "mean_frequency_cm-1": 783, "mean_frequency_by_element_cm-1": {"Rb": 77, "N": 609, "H": 1735, "S": 658, "O": 482}, "debye_temperature_of_the_mean_frequency_K": 1501, "widest_gap_cm-1": 1731, "branch_groups": [{"branches": 72, "range_cm-1": [0, 193], "kinetic_energy_percent": {"O": 41, "Rb": 33, "N": 12, "S": 11}}, {"branches": 8, "range_cm-1": [358, 380], "kinetic_energy_percent": {"O": 51, "H": 28, "N": 19}}, {"branches": 8, "range_cm-1": [404, 426], "kinetic_energy_percent": {"O": 63, "N": 28}}, {"branches": 8, "range_cm-1": [525, 542], "kinetic_energy_percent": {"O": 72, "S": 15, "H": 12}}, {"branches": 16, "range_cm-1": [562, 585], "kinetic_energy_percent": {"O": 58, "S": 18, "N": 17}}, {"branches": 8, "range_cm-1": [599, 623], "kinetic_energy_percent": {"H": 62, "N": 18, "O": 16}}, {"branches": 8, "range_cm-1": [781, 816], "kinetic_energy_percent": {"N": 49, "S": 30, "O": 13}}, {"branches": 8, "range_cm-1": [968, 1007], "kinetic_energy_percent": {"H": 75, "O": 14, "N": 10}}, {"branches": 8, "range_cm-1": [1024, 1057], "kinetic_energy_percent": {"O": 72, "S": 20}}, {"branches": 16, "range_cm-1": [1153, 1232], "kinetic_energy_percent": {"O": 41, "H": 30, "S": 26}}, {"branches": 8, "range_cm-1": [1249, 1299], "kinetic_energy_percent": {"S": 37, "O": 30, "H": 29}}, {"branches": 8, "range_cm-1": [1582, 1592], "kinetic_energy_percent": {"H": 92}}, {"branches": 8, "range_cm-1": [3323, 3348], "kinetic_energy_percent": {"H": 95}}, {"branches": 8, "range_cm-1": [3425, 3448], "kinetic_energy_percent": {"H": 92}}], "zero_point_energy_meV_per_atom": 145.6, "vibrational_free_energy_meV_per_atom": {"50 K": 145, "100 K": 142, "200 K": 131, "298 K": 113, "600 K": 33, "1000 K": -118}, "vibrational_entropy_J_per_K_mol_atoms": {"50 K": 3.0, "100 K": 7.6, "200 K": 14.3, "298 K": 19.4, "600 K": 31.0, "1000 K": 41.3}, "isochoric_heat_capacity_J_per_K_mol_atoms": {"50 K": 5.1, "100 K": 8.1, "200 K": 11.4, "298 K": 14.1, "600 K": 18.9, "1000 K": 21.5}, "isochoric_specific_heat_at_298_K_J_per_g_K": 0.619, "mean_on_site_force_constant_N_per_m": {"Rb": 35, "N": 698, "H": 260, "S": 1228, "O": 367}, "rms_displacement_along_one_axis_at_298_K_Å": {"Rb": 0.146, "N": 0.144, "H": 0.196, "S": 0.122, "O": 0.166}, "rms_displacement_along_one_axis_at_0_K_Å": {"Rb": 0.054, "N": 0.071, "H": 0.138, "S": 0.051, "O": 0.075}, "rms_displacement_by_axis_at_298_K_Å": {"Rb": {"a": 0.145, "b": 0.146, "c": 0.146}, "N": {"a": 0.144, "b": 0.131, "c": 0.156}, "H": {"a": 0.194, "b": 0.185, "c": 0.208}, "S": {"a": 0.115, "b": 0.128, "c": 0.124}, "O": {"a": 0.163, "b": 0.17, "c": 0.167}}}, "ground_state": {"method": "r²SCAN", "program": "dft", "energy_above_hull_meV_per_atom": 64, "magnetic_order": "none"}, "notes_on_the_results": {"notes": ["The zone's boundary is listed only where a wave doubles the cell. The softest mode there has 50% of its kinetic energy on Rb, 25% on O and 16% on S, and moves the atoms mostly along b."]}, "run_times": {"this_property": ["r²SCAN single point, 217 runs: from 20 s (64 atoms, 32 k-points) to 2.7 min (128 atoms, 16 k-points) on 16 vCPUs, summing to 4.7 h.", "r²SCAN DFPT permittivity and Born charges with their ground state (64 atoms, 18 k-points, further k-points of its own for the field's response): 85 s on 16 vCPUs (Intel Xeon).", "phonopy, phonon spectrum and thermal properties from given force constants (64 atoms): 19 s on 4 vCPUs (AMD EPYC).", "phonopy, phonon density of states from given force constants (64 atoms): 7 s on 4 vCPUs (AMD EPYC).", "phonopy, phonon dispersion from given force constants (64 atoms): 4 s on 4 vCPUs (AMD EPYC).", "Together these used 75 vCPU-hours."]}}